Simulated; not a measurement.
{"formula": "La6Mg23Te", "space_group": "Fm-3m", "property": "electric field gradients and quadrupole couplings", "method": {"name": "r²SCAN", "program": "dft", "known_error": "In our tests on 74 crystals, 83 quadrupole couplings of various elements lay typically 10% from the measured ones, and within 25% four times in five, though small ones can be far off."}, "notes": ["The gradients are for atoms at rest. Vzz is the tensor's principal value of largest size. A coupling is the size of eQVzz/h, for the isotope's tabulated quadrupole moment Q (Stone, IAEA, INDC(NDS)-0833, 2021). A site's number counts its element's sites in the structure's order.", "Spin–orbit coupling is left out, which can move the gradients at and beside Te. In our tests it moved some heavy elements' by next to nothing, and Bi's in Bi₂Se₃ by over half."], "caution": "Some of these results are doubtful; see the notes after them.", "structure": {"cell": {"a": 14.694}, "sites": [["La", "24e", 0.2818, 0, 0], ["Mg", "4a", 0, 0, 0], ["Mg", "24d", 0, 0.25, 0.25], ["Mg", "32f", 0.124, 0.124, 0.124], ["Mg", "32f", 0.3279, 0.3279, 0.3279], ["Te", "4b", 0.5, 0.5, 0.5]], "relaxed_in": "r²SCAN", "starting_structure": "a guess, made by putting other elements into another crystal's structure, and relaxing or resizing it with learned potentials"}, "values": {"sites": {"La": {"Vzz_1e21_V_per_m2": 2.63, "asymmetry": 0.0, "Vzz_axis": "along ⟨100⟩ (towards a neighbouring Te)", "isotope": "139La", "quadrupole_coupling_size_MHz": 13.1, "highest_NQR_line_MHz": 2.81}, "Mg1": {"Vzz_1e21_V_per_m2": 0.0}, "Mg2": {"Vzz_1e21_V_per_m2": -0.2, "asymmetry": 0.01, "isotope": "25Mg", "quadrupole_coupling_size_MHz": 0.972, "highest_NQR_line_MHz": 0.292}, "Mg3": {"Vzz_1e21_V_per_m2": -0.25, "asymmetry": 0.0, "isotope": "25Mg", "quadrupole_coupling_size_MHz": 1.22, "highest_NQR_line_MHz": 0.365}, "Mg4": {"Vzz_1e21_V_per_m2": 0.17, "asymmetry": 0.0, "isotope": "25Mg", "quadrupole_coupling_size_MHz": 0.798, "highest_NQR_line_MHz": 0.239}, "Te": {"Vzz_1e21_V_per_m2": 0.0}}}, "ground_state": {"method": "r²SCAN", "program": "dft", "energy_above_hull_meV_per_atom": 0, "magnetic_order": "none"}, "notes_on_the_results": {"notes": ["At La, a coarser mesh of k-points changes the gradient by 9%.", "Among the atoms of La, Vzz lies along 3 different directions.", "At Mg2, Mg3 and Mg4, a coarser mesh of k-points may change the gradient by up to a quarter, or by 0.04 × 10²¹ V/m² where it is small."]}, "run_times": {"this_property": ["r²SCAN single point with electric field gradients (30 atoms, 5×5×5 k-mesh): 16 s on 16 vCPUs (Intel Xeon).", "r²SCAN single point with electric field gradients (30 atoms, 4×4×4 k-mesh): 43 s on 4 vCPUs (Intel Xeon).", "Together these used 7.1 vCPU-minutes."]}}